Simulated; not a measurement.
{"formula": "Ba2Nd2Cu2Ti2O11", "space_group": "P4/mmm", "property": "dielectric response", "method": {"name": "r²SCAN finite displacements for the vibrations and the Born charges, by forces and Berry phases, and HSE06 perturbation theory for the electronic permittivity, at 0 K, in its magnetic order", "program": "our DFT code", "known_error": "In our tests of this method on magnetic insulators in which HSE06 gave a value, most of them with a U, the electronic permittivity was typically 5% from the measured one (12 crystals, whose mean errors reached 10%), and the static one typically 7% (15, many measured at room temperature, whose mean errors reached 21%), but no tested crystal had 4f in the core."}, "notes": ["Perturbation theory here doesn't take r²SCAN with spin, so the electronic permittivity is HSE06's, on the same structure.", "The indices and the reflectance, at normal incidence, hold well below the gap and above the vibrations, and the polarisability is by Clausius and Mossotti's relation. A single permittivity is a mean over directions, and the single index and the reflectance follow from the mean electronic permittivity. The principal indices are listed lowest first, and the birefringence is their spread.", "Tensors have x along a and y in the plane of a and b, and a Born tensor is that of the atom at its site's listed position, with a row for each direction of the field. An element's sites are numbered in the structure's order.", "The listed frequencies are harmonic, at Γ and transverse, with each degenerate set given once, and a negative one is imaginary. Stability away from Γ wasn't calculated.", "The remaining notes are on the crystal's structure and ground state.", "Nd is calculated as trivalent, with its 4f electrons held in the core, so their moment and levels are left out. Its PAW file is pslibrary's, regenerated with an added f projector that was set by agreement with VASP.", "r²SCAN can choose the wrong magnetic order, or give one to a crystal that really has none."], "caution": "Some of these results are doubtful; see the notes after them.", "values": {"static_permittivity": null, "electronic_permittivity": 4.98, "ionic_permittivity": null, "refractive_index": 2.23, "principal_refractive_indices": [2.149, 2.27, 2.27], "birefringence": 0.121, "reflectance_below_the_gap": 0.145, "electronic_polarisability_Å3_per_formula_unit": 32.9, "static_permittivity_tensor": null, "electronic_permittivity_tensor": [[5.15, 0, 0], [0, 5.15, 0], [0, 0, 4.62]], "born_charges_e": [{"site": "Ba", "mean": 2.92, "tensor": [[2.8, 0, 0], [0, 2.8, 0], [0, 0, 3.16]]}, {"site": "Nd1", "mean": 4.09, "tensor": [[4.38, 0, 0], [0, 4.38, 0], [0, 0, 3.51]]}, {"site": "Nd2", "mean": 4.1, "tensor": [[4.0, 0, 0], [0, 4.0, 0], [0, 0, 4.31]]}, {"site": "Cu", "mean": 2.08, "tensor": [[2.49, 0, 0], [0, 2.49, 0], [0, 0, 1.24]]}, {"site": "Ti", "mean": 6.15, "tensor": [[6.36, 0, 0], [0, 6.36, 0], [0, 0, 5.73]]}, {"site": "O1", "mean": -3.08, "tensor": [[-2.51, 0, 0], [0, -2.51, 0], [0, 0, -4.21]]}, {"site": "O2", "mean": -2.8, "tensor": [[-2.08, 0, 0], [0, -2.08, 0], [0, 0, -4.24]]}, {"site": "O3", "mean": -3.04, "tensor": [[-5.14, 0, 0], [0, -2.18, 0], [0, 0, -1.81]]}, {"site": "O4", "mean": -2.4, "tensor": [[-3.05, 0, 0], [0, -2.13, 0], [0, 0, -2.03]]}], "infrared_active_frequencies_cm-1": [-75, 64, 81, 93, 120, 158, 164, 173, 188, 212, 295, 305, 337, 466, 535, 562, 619, 711], "permittivity_that_each_adds": null, "other_optical_frequencies_cm-1": [65, 119, 136, 140, 146, 192, 210, 229, 256, 270, 298, 322, 375, 428, 490, 533, 538, 742], "highest_polar_longitudinal_frequency_cm-1": 765}, "structure": {"cell": {"a": 3.907, "c": 15.822}, "sites": [["Ba", "2g", 0, 0, 0.2665], ["Nd", "1a", 0, 0, 0], ["Nd", "1b", 0, 0, 0.5], ["Cu", "2h", 0.5, 0.5, 0.3929], ["Ti", "2h", 0.5, 0.5, 0.1265], ["O", "1c", 0.5, 0.5, 0], ["O", "2h", 0.5, 0.5, 0.243], ["O", "4i", 0, 0.5, 0.1134], ["O", "4i", 0, 0.5, 0.4032]], "relaxed_in": "r²SCAN", "starting_structure": "a measured one from the Crystallography Open Database"}, "ground_state": {"method": "r²SCAN", "program": "our DFT code", "energy_above_hull_meV_per_atom": 0, "magnetic_order_without_4f_moments": "antiferromagnetic"}, "notes_on_the_results": {"notes": ["The static permittivity is too unsure to count as a result. A vibration at Γ is imaginary, at 75i cm⁻¹, so in r²SCAN the crystal would distort, unless zero-point motion or heat holds it. The ions' response holds only at a minimum. Moving the atoms along the vibration at 75i cm⁻¹ would lower the space group to Amm2 or Pmm2, or further, depending on how its components are combined. From the electrons and the real vibrations alone, the static permittivity would be 51.8 in the plane of a and b and 30.6 along c, with a mean of 44.7. That leaves out a polar vibration that came out imaginary or at zero, so a real crystal's value may be far higher for a field along that vibration's dipole.", "The lowest optical vibration's kinetic energy is 50% Nd and 47% O, and the highest one's 72% O and 27% Ti.", "By site, the lowest vibration's kinetic energy is 49% Nd1, 23% O1 and 20% O3.", "Where the gap without exact exchange is narrow or closed, as it is here, HSE06's electronic permittivity can be far off.", "Whether it has a gap depends on its magnetic state, since it is a metal in at least one other that was tried.", "The structure's symmetry forbids piezoelectricity.", "A comparison in PBEsol, with a U of 7 eV on Cu, on the crystal relaxed again, gave no result. One of its runs stopped before its end. That relaxation, and any run in PBEsol with phonons or Berry phases, count in this record's times, but not in its values.", "The remaining notes are on the crystal's structure and ground state.", "Without a U, the gap in r²SCAN of a compound with moments on an open d shell can be several times too narrow."]}, "run_times": {"this_property": ["Our DFT code, r²SCAN finite-difference Γ-point phonons with their ground state (38 atoms, 50 k-points, spin-polarised): 41 min on 16 vCPUs (AMD EPYC).", "Our DFT code, r²SCAN single point with Berry-phase polarisation, 25 runs (38 atoms, 147 k-points, spin-polarised): 43 s to 3.5 min each on 16 vCPUs (AMD EPYC), summing to 40 min.", "Our DFT code, HSE06 single point (38 atoms, 16 k-points, spin-polarised): 10 min on 16 vCPUs (AMD EPYC).", "Our DFT code, HSE06 DFPT permittivity and Born charges with their ground state (38 atoms, 16 k-points, spin-polarised): 29 min on 32 vCPUs (AMD EPYC).", "Our DFT code, PBEsol+U single point, 2 runs (38 atoms, 16 k-points, spin-polarised): 37 to 53 s each on 4 vCPUs (AMD EPYC).", "Our DFT code, PBEsol+U single point, 2 runs (38 atoms, spin-polarised): 58 s (128 k-points) and 72 s (100 k-points) on 16 vCPUs (AMD EPYC).", "Our DFT code, PBEsol+U search for the lowest filling of the orbitals (38 atoms, 9 k-points, spin-polarised, light settings): 38 s on 4 vCPUs (AMD EPYC).", "Our DFT code, PBEsol+U relaxation (38 atoms, 36 k-points, spin-polarised, 9 steps): 2.3 min on 16 vCPUs (AMD EPYC).", "Our DFT code, PBEsol+U single point with band energies, 3 runs (38 atoms, 100 k-points, spin-polarised): from 55 s (bands at 7 k-points) to 68 s (bands at 42 k-points) on 16 vCPUs (AMD EPYC), summing to 3.0 min.", "Our DFT code, PBEsol+U DFPT Γ-point phonons, permittivity and Born charges with their ground state, unfinished (38 atoms, 50 k-points, spin-polarised): 75 min on 16 vCPUs (AMD EPYC).", "Together these used 62 vCPU-hours."]}}